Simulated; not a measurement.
{"formula": "Zr3Al2N", "space_group": "P4_132", "property": "plasma frequency and Fermi velocity", "method": {"name": "r²SCAN", "program": "The DFT code and BoltzTraP2 26.3.1", "known_error": "In our tests on 28 metals, its plasma frequencies missed the measured ones by 13% in the median and were mostly too high, most of all in the magnets Fe and FeSn, at 1.7 and 2.6 times the measured."}, "notes": ["BoltzTraP2 interpolated the bands from 168 irreducible k-points. The sums over the Fermi surface are at 300 K, without spin–orbit coupling. The plasma frequency is Drude's, unscreened. All electrons are taken to have one mean free path λ, which isn't calculated. Correlations that make electrons heavier are left out.", "These are the figures of the magnetic order that is given, and can change much with that order."], "caution": "The crystal's structure or ground state is in some doubt; see the notes after the results.", "structure": {"cell": {"a": 7.384}, "sites": [["Zr", "12d", 0.125, 0.2076, 0.4576], ["Al", "8c", 0.0732, 0.0732, 0.0732], ["N", "4a", 0.375, 0.375, 0.375]], "relaxed_in": "r²SCAN", "starting_structure": "a calculated one from the Alexandria database"}, "values": {"plasma_frequency_eV": 2.04, "rms_fermi_velocity_1e5_m_per_s": 2.4, "resistivity_times_mean_free_path_1e-16_ohm_m2": 32.2, "spin_polarisation_of_current_percent": 25}, "ground_state": {"method": "r²SCAN", "program": "dft", "energy_above_hull_meV_per_atom": 55, "magnetic_order": "ferromagnetic", "kind_of_order_is_decided_in_this_method": false}, "notes_on_the_results": {"notes": ["The mean plasma frequency is 1.61 eV for the majority spin and 1.25 eV for the minority spin, which add in squares. In these sums the two spins have 0.16 and 0.30 states per eV and atom, with root-mean-square velocities of 3.18 and 1.83 × 10⁵ m/s. With one relaxation time, the current's spin polarisation is 25%, in favour of the majority spin.", "The remaining notes are on the crystal's structure and ground state.", "The magnetic order is undecided, since a rougher run with opposed spins, which are slight within the atomic spheres, ended near or below parallel spins and wasn't followed up. DFT often gives a metal weak moments that the real one lacks, so this one's may not be real."]}, "run_times": {"this_property": ["r²SCAN single point with band energies, 7 runs (24 atoms, 256 k-points, spin-polarised): from 40 s (bands at 19 k-points) to 3.7 min (bands at 320 k-points) on 16 vCPUs (AMD EPYC), summing to 15 min.", "BoltzTraP2, band interpolation and Boltzmann transport, 4 runs (24 atoms): from 4 s (21 bands, 19 irreducible k-points) to 7 s (22 bands, 168 irreducible k-points) on 4 vCPUs (AMD EPYC), summing to 21 s.", "Together these used 4.0 vCPU-hours."]}}